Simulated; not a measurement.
{"formula": "RbZn2(BO3)Cl2", "space_group": "R32", "property": "point defect", "of": {"defect": "Ba on Rb's site"}, "method": {"name": "r²SCAN supercell at one k-point, searched from several starting structures in PBEsol, corrected for its size, and set against HSE06's band edges", "program": "VASP 6.6.1, with our DFT code for the band edges and the permittivity, and pydefect 0.10.1 for the correction"}, "notes": ["Charges from +1 to −1 were calculated, in a supercell of 54 atoms whose images lie 9.9 Å apart. There, at one mean-value k-point, away from Γ, VASP relaxed nine defect structures with PBEsol, and then, with r²SCAN, the best at each charge that the defect held. A relaxation stops, often at its first step in the second functional, once it is predicted to gain under 4 meV more in the first or 8 meV in the second, and that gain is counted. One that runs out of steps may have up to 50 meV left. The size correction (after Kumagai and Oba) uses a static permittivity of 4.5 to 5.2 by axis.", "Only the nearest neighbours are listed, so longer bonds may be left out.", "The remaining notes are on the crystal's structure and ground state.", "The gap in r²SCAN is typically 20 to 30% too narrow, by our tests."], "caution": "Some of these results are doubtful; see the notes after them.", "structure": {"cell": {"a": 4.972, "c": 27.379}, "sites": [["Rb", "3a", 0, 0, 0], ["Zn", "6c", 0, 0, 0.1926], ["B", "3b", 0, 0, 0.5], ["O", "9e", 0.7236, 0, 0.5], ["Cl", "6c", 0, 0, 0.275]], "relaxed_in": "r²SCAN", "starting_structure": "a calculated one from the Open Quantum Materials Database"}, "values": {"stable_charges": null, "transition_levels": null, "formation_energy_with_fermi_level_at_valence_band_top_eV": null, "formation_energy_with_fermi_level_in_mid_gap_eV": null}, "ground_state": {"method": "r²SCAN", "program": "our DFT code", "energy_above_hull_meV_per_atom": 0, "magnetic_order": "none"}, "notes_on_the_results": {"notes": ["The band edges are HSE06's, by our DFT code, 5.6 eV apart. Aligned by the mean electrostatic potential, HSE06's valence-band top lies 0.90 eV below r²SCAN's, and its conduction-band bottom 0.34 eV above r²SCAN's, whose gap is 4.37 eV with the supercell's settings. Unless it is said below, a deep level stays put while those edges move, so its depth changes by that edge's shift.", "The defect's levels aren't settled, since at a charge of −1 the whole cell rearranged. Started from the same rearrangement, the perfect supercell gains nothing that matters in PBEsol, so the rearrangement is the defect's own, and reaches too far for this cell.", "The study goes on without counting those runs of the defect, so none of the numbers below is settled. That leaves no calculated state at a charge of −1, though one there may be stable. It may lie far lower, so any formation energy below may be far too high, and any charge beyond those that were calculated is a guess. As the Fermi level rises through the gap, the defect's charge goes from +1 to 0. (+1/0) lies 4.70 eV above the valence-band top and 0.90 eV below the conduction-band bottom: its electron traps itself on a single Zn (one with 1 Cl and 3 O neighbours). That comes from the closed shell's own orbital, counted from the band edge, which avoids the self-interaction that spreads such a carrier. This level moves with that edge, so HSE06's shift is no part of its depth.", "At a charge of +1, it has 6 Cl at 3.14 Å, where Rb had 6 Cl at 3.28 Å. At a charge of 0 the defect has the trapped electron. 51% of its orbital is on one Zn, with 15% on one Cl and 17% in all on two O nearby. The Zn's 3 bonds to O, of 1.94 Å, lengthen by between 0.12 and 0.18 Å, and its bond to Cl, of 2.29 Å, lengthens by 0.65 Å. The Zn moves 0.34 Å relative to those neighbours.", "Formation energy, not settled: 0.04 eV with the Fermi level in mid-gap (−2.76 eV at the valence-band top and 1.94 eV at the conduction-band bottom), under the conditions of growth that favour the defect most, with chemical potentials, counted from the elements at 0 K, of −4.09 eV for Ba and −2.07 eV for Rb, in equilibrium with elemental Zn, solid ZnO from the Materials Project, solid Zn₄B₆O₁₃ from the Materials Project and solid BaCl₂ from the Materials Project. Where the energy is below zero, the defect would form until it had moved the Fermi level.", "At a charge of 0 the defect can capture a hole from the valence-band top, which frees 4.70 eV. Its luminescence isn't settled, since its levels aren't, so these numbers are only for information. The atoms then move, by 11.9 amu^½ Å in mass-weighted distance, and give 2.19 eV to phonons, so the emission peaks at 2.51 eV. Of that relaxation, 0.33 eV is the correction for the cell's size, mostly for the ions' polarisation beyond it. The motion and its forces are only those within the cell. By the forces that set off that motion, the phonons' mean energy is 38 meV, and so the Huang–Rhys factor is 57. That makes the band 0.68 eV wide at half its height in the cold, and 0.86 eV at 300 K. The two states' parabolas cross 0.72 eV up, which is the classical barrier to capture without light. Any error in HSE06's gap passes into these energies.", "At a charge of −1 at least one starting structure didn't settle, or rearranged the whole cell, and is left out. At a charge of −1 the extra electrons spread widely from each of the search's usual starting structures that settled in PBEsol, whose conduction band lies too low. So three distorted starting structures were relaxed again at a k-point where that band lies 0.75 eV higher. The lowest structure that kept those electrons localised is the best at that charge back at the usual k-point, but its distortion reaches too far for this cell. A DX centre isn't ruled out.", "These further numbers aren't settled. A state at a charge of −1 isn't counted, since the whole cell rearranged. If it is counted, then by r²SCAN's own states, at +1 and −1, without the trapped one, (+1/−1) lies 0.62 eV below the conduction-band bottom."], "on_the_method": {"known_error": "Twenty donors' levels were 0.15 eV from measured ones on average, but the seven deeper than 0.1 eV were 0.4 off and the worst 1.4; formation energies were 0.5 eV off for Schottky and Frenkel pairs, nearly all in halides, and a like calculation of neutral oxygen vacancies was 0.8 eV off."}}, "run_times": {"this_property": ["Our DFT code, r²SCAN single point (9 atoms, 49 k-points): 8 s on 4 vCPUs (AMD EPYC).", "Our DFT code, HSE06 single point with band energies (9 atoms, 32 k-points, bands at 1 k-point): 23 s on 16 vCPUs (AMD EPYC).", "Our DFT code, r²SCAN single point with band energies (9 atoms, 108 k-points, bands at 4 k-points): 10 s on 4 vCPUs (AMD EPYC).", "Our DFT code, r²SCAN DFPT Γ-point phonons, permittivity and Born charges with their ground state (9 atoms, 49 k-points, further k-points of its own for the field's response): 23 s on 16 vCPUs (AMD EPYC).", "pydefect, finite-size charge corrections, 14 runs: 2 to 4 s each on 4 vCPUs (AMD EPYC), summing to 41 s.", "Its runs, timed or not, include those on the perfect crystal, and any on an element, but not those behind its hull of competing phases."]}}